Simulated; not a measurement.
{"formula": "ZnAlSbTe", "space_group": "R3m", "property": "Seebeck coefficient against doping and temperature", "of": {"carriers": "electrons"}, "method": {"name": "Boltzmann equation at a constant relaxation time, on HSE06's bands with spin–orbit coupling, as our own script fitted them to its levels and r²SCAN's", "program": "The DFT code and BoltzTraP2 26.3.1"}, "notes": ["Each mass is that of one parabolic band with as many electrons and the same conductivity or Seebeck coefficient.", "The values without an axis are for grains of all orientations side by side.", "While one sign of carrier conducts, the coefficient depends on how the relaxation time changes with energy, and not on its length. The second set of values has scattering in proportion to the density of states, which in doped crystals missed measurements by more, nearly always falling short, and sometimes had the wrong sign.", "Doping only moves the Fermi level in the static crystal's bands, which is crude at 10²¹ per cm³. Phonon drag and polarons are left out, and whether the crystal can be so doped or so heated isn't calculated.", "The remaining notes are on the crystal's structure and ground state.", "The gap in r²SCAN+rVV10 is typically 20 to 30% too narrow, by our tests.", "With spin–orbit coupling a gap in r²SCAN+rVV10 is usually too narrow, so it needn't be nearer the real one than the gap without."], "caution": "Some of these results are doubtful; see the notes after them.", "values": {"net_doping_per_cm3": [1e+18, 1e+19, 1e+20, 1e+21], "seebeck_coefficient_microvolt_per_K": {"300 K": [-311, -190, -127, -52], "600 K": [-553, -368, -219, -101], "900 K": [-666, -471, -290, -142]}, "seebeck_coefficient_with_scattering_by_density_of_states_microvolt_per_K": {"300 K": [-208, -43, 1, -23], "600 K": [-350, -163, -37, -45], "900 K": [-456, -262, -102, -63]}, "seebeck_coefficient_by_axis_microvolt_per_K": {"a": {"300 K": [-314, -192, -127, -51], "600 K": [-552, -368, -217, -99], "900 K": [-664, -468, -287, -140]}, "c": {"300 K": [-304, -186, -128, -55], "600 K": [-554, -371, -225, -105], "900 K": [-672, -476, -296, -145]}}, "conductivity_over_relaxation_time_1e18_per_ohm_m_s": {"300 K": [0.16, 1.4, 10, 77], "600 K": [0.11, 1.0, 9.2, 77], "900 K": [0.09, 0.9, 8.6, 76]}, "conductivity_over_relaxation_time_by_axis_1e18_per_ohm_m_s": {"a": {"300 K": [0.17, 1.5, 11, 83], "600 K": [0.12, 1.1, 10, 82], "900 K": [0.098, 0.98, 9.3, 82]}, "c": {"300 K": [0.13, 1.1, 7.9, 66], "600 K": [0.088, 0.85, 7.5, 66], "900 K": [0.075, 0.74, 7.1, 66]}}, "undoped_seebeck_coefficient_microvolt_per_K": {"900 K": -318}, "undoped_seebeck_coefficient_with_scattering_by_density_of_states_microvolt_per_K": {"900 K": -376}, "undoped_seebeck_coefficient_by_axis_microvolt_per_K": {"a": {"900 K": -290}, "c": {"900 K": -394}}, "undoped_conductivity_over_relaxation_time_1e18_per_ohm_m_s": {"900 K": 7.1e-05}, "undoped_conductivity_over_relaxation_time_by_axis_1e18_per_ohm_m_s": {"a": {"900 K": 7.9e-05}, "c": {"900 K": 5.6e-05}}, "undoped_carriers_of_each_sign_per_cm3": {"900 K": 480000000000000.0}, "fermi_level_above_the_conduction_band_bottom_eV": {"300 K": [-0.01, 0.07, 0.17, 0.35], "600 K": [-0.14, -0.01, 0.13, 0.34], "900 K": [-0.31, -0.13, 0.06, 0.32]}, "conductivity_mass_in_electron_masses": {"300 K": [0.18, 0.21, 0.28, 0.36], "600 K": [0.26, 0.27, 0.3, 0.37], "900 K": [0.31, 0.31, 0.33, 0.37]}, "seebeck_mass_in_electron_masses": {"300 K": [0.24, 0.41, 1.1, 1.8], "600 K": [0.79, 0.88, 1.2, 1.8], "900 K": [1.3, 1.3, 1.4, 1.9]}, "highest_power_factor_over_relaxation_time_1e10_W_per_m_K2_s": {"300 K": 21, "600 K": 79, "900 K": 150}, "doping_at_that_power_factor_per_cm3": {"300 K": 1e+21, "600 K": 1e+21, "900 K": 1e+21}, "seebeck_coefficient_at_that_power_factor_microvolt_per_K": {"300 K": -52, "600 K": -101, "900 K": -142}, "with_a_coefficient_of_at_least_100_microvolt_per_K": {"highest_power_factor_over_relaxation_time_1e10_W_per_m_K2_s": {"300 K": 19}, "doping_at_that_power_factor_per_cm3": {"300 K": 2e+20}, "seebeck_coefficient_at_that_power_factor_microvolt_per_K": {"300 K": -100}}, "gap_of_these_bands_eV": 1.81}, "structure": {"cell": {"a": 4.33, "c": 21.197}, "sites": [["Zn", "3a", 0, 0, 0], ["Al", "3a", 0, 0, 0.4969], ["Sb", "3a", 0, 0, 0.1229], ["Te", "3a", 0, 0, 0.6225]], "relaxed_in": "r²SCAN+rVV10", "starting_structure": "a calculated one from the Alexandria database"}, "ground_state": {"method": "r²SCAN+rVV10", "program": "dft", "energy_above_hull_meV_per_atom": 9, "magnetic_order": "none"}, "notes_on_the_results": {"notes": ["The bands are r²SCAN's, corrected by a fit to HSE06's own levels at 56 k-points. Near the edges the fit misses a point that is left out of it by about 7 meV, on average.", "The bands have a gap of 1.81 eV, against a gap of 1.44 eV in r²SCAN with spin–orbit coupling.", "Within 0.3 eV of their bottom, the conduction bands have minima at Γ (one valley), at the zone-boundary point k = (0, 0.5, 1) (3 valleys, 0.11 eV higher) and at the zone-boundary point k = (0, 0.5, 1) (3 valleys, 0.21 eV higher). Here k is in the reciprocal axes of the conventional cell. Valleys with a barrier of under 15 meV between them count as one. Where two bands cross, the interpolation can make the crossing look like a valley.", "The sums count the calculated bands' states within 1.2 eV of the band edges, with BoltzTraP2's limit on the Fermi function's argument (fd._FD_XMAX) set to 60. For the second set, our script finds the mean squared velocity at each energy in bins of 0.005 meV, on up to eight randomly shifted k-meshes.", "BoltzTraP2 interpolated the bands from 380 k-points that symmetry leaves distinct, and misses further points near the edges by about 1 meV. As a check, the sums were repeated with those further points in the interpolation, with other random shifts. That changes the given tables of Seebeck coefficients and conductivities by 1% or less, with a coefficient's size taken as at least 86 μV/K and at most 500.", "The undoped values hang on the gap, and the coefficient above all on the assumption that electrons and holes have the same relaxation time. At 900 K they hold only for a perfect crystal, since a real one's defects can outnumber so few carriers. At 300 and 600 K so few carriers cross the gap that they aren't given.", "The highest power factor is sought among the dopings of 10¹⁷ to 10²¹ per cm³ that give the coefficient the carriers' own sign, and leave the Fermi level within 0.5 eV of the gap. At 300, 600 and 900 K it is still rising at one of those limits. At 300 K its coefficient is under 100 μV/K in size, so the carriers' own conduction of heat would leave a poor thermoelectric."], "on_the_method": {"known_error": "In our only tests with gaps over 1 eV in r²SCAN, on three oxides and TiCoSb, whose gaps reach 2.2 eV, it fell short of all 14 measured coefficients, typically by a third."}}, "run_times": {"this_property": ["r²SCAN single point, 2 runs (4 atoms): 4 s (108 k-points) and 7 s (392 k-points) on 4 vCPUs (Intel Xeon 6975P-C).", "r²SCAN single point with band energies, 2 runs (4 atoms, 108 k-points): 7 s (bands at 68 k-points) and 7 s (bands at 9 k-points) on 4 vCPUs.", "r²SCAN+SOC single point with band energies, 5 runs (4 atoms, 108 k-points): from 11 s (bands at 11 k-points) to 24 s (bands at 48 k-points) on 4 vCPUs (AMD EPYC), summing to 76 s.", "r²SCAN+SOC single point with band energies, 3 runs (4 atoms, 108 k-points): from 11 s (bands at 85 k-points) to 18 s (bands at 152 k-points) on 16 vCPUs, summing to 44 s.", "Gaussian-process model of a hybrid's correction to the bands, 3 runs: 2 to 3 s each on 4 vCPUs (AMD EPYC), summing to 7 s.", "HSE06+SOC single point with band energies, 2 runs (4 atoms, 49 k-points, light settings): 55 s (bands at 20 k-points) and 67 s (bands at 28 k-points) on 16 vCPUs (AMD EPYC).", "BoltzTraP2, band interpolation and Boltzmann transport, 2 runs (4 atoms, 14 bands): 35 s (380 irreducible k-points) and 49 s (416 irreducible k-points) on 4 vCPUs (AMD EPYC).", "BoltzTraP2, band interpolation and search for valleys (4 atoms, 14 bands, 380 irreducible k-points): 20 s on 4 vCPUs (AMD EPYC).", "Together these used 58 vCPU-minutes."]}}